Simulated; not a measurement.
{"formula": "BiSbTeSe2", "space_group": "R3m", "property": "the electronic and static permittivities, Born charges and optical vibrations at Γ", "method": {"name": "the dielectric response, starting from the crystal as relaxed in PBE+D3", "program": "our DFT code", "run_in": "PBE+D3", "as_run": ["Our DFT code calculated the response to a field and the vibrations at Γ by perturbation theory in PBE+D3, for the relaxed crystal. The k-mesh may be coarse for the vibrations. It wasn't refined further, since a small error in their forces would change the static permittivity by under 4%."], "by_quantity": ["birefringence: PBE+D3, of the electrons alone, at long wavelengths; in size", "refractive index: PBE+D3, of the electrons alone, at long wavelengths"], "in_general": "Perturbation theory gives the electronic permittivity and, except in most magnets, the Born charges. Where it can't take the ground state's functional, another stands in. Harmonic vibrations give the ions' part. Against measurements, r²SCAN's electronic permittivity was typically 5% off (HSE06's 2%), at worst 31% high or 66% low, and the top frequency 3%. Across 120 crystals, r²SCAN's static permittivity was typically 4% off below 20, and 21% above. Our DFT code gives the electrons' response and force constants. A repeat uses VASP. Our own scripts take slopes where runs give only forces or Berry phases, impose symmetry and sum rules, find the modes, and apply Gonze and Lee's formulas.", "caveats": ["The real crystal has Bi and Sb mixed on one site, and Te and Se on another. This is an ordered model of it, with one element in each plane."]}, "caution": "Some of these results are doubtful; see the notes after them.", "values": {"electronic_permittivity": 31.26, "static_permittivity": 81.5, "refractive_index": 5.591, "birefringence": 0.889, "lowest_optical_vibration_at_Γ_in_cm⁻¹": 45, "highest_vibration_at_Γ_without_the_longitudinal_shift_in_cm⁻¹": 183, "highest_vibration_at_Γ_with_the_longitudinal_shift_in_cm⁻¹": 184}, "structure": {"cell": {"a": 4.166, "c": 28.92}, "sites": [["Bi", "3a", 0, 0, 0], ["Sb", "3a", 0, 0, 0.2054], ["Te", "3a", 0, 0, 0.8119], ["Se", "3a", 0, 0, 0.388], ["Se", "3a", 0, 0, 0.6021]], "relaxed_in": "PBE+D3", "starting_structure": "a calculated one, made by putting other elements into a structure from the Materials Project or the Crystallography Open Database and relaxing it with the learned potential PET-OMat"}, "notes_on_the_results": {"notes": ["Our DFT code calculated the response to a field and the vibrations at Γ by perturbation theory in PBE+D3, for the relaxed crystal. The k-mesh may be coarse for the vibrations. It wasn't refined further, since a small error in their forces would change the static permittivity by under 4%.", "Electronic permittivity ε∞, with the ions held: 34.48 in the plane of a and b and 24.82 along c, with a mean of 31.26. Well below the gap and above the vibrations, the mean gives a refractive index of 5.591, and the birefringence is 0.889, with the lower index for a field along c. In PBE+D3, whose gaps are usually too narrow, the least direct gap is only 0.34 eV, and spin–orbit coupling is left out, so the index and the figures that follow from it may be far off.", "Born charges in e, as means over directions: Bi +6.39 (principal values +3.75, +7.70 and +7.70), Sb +5.30 (principal values +3.13, +6.39 and +6.39), Te −2.00 (principal values −2.93, −2.93 and −0.14), Se1 −4.14 (principal values −5.17, −5.17 and −2.09), Se2 −5.55 (principal values −5.99, −5.99 and −4.65). For a shift and a field along c they are +3.75, +3.13, −0.14, −2.09 and −4.65.", "Static permittivity, with the ions free and the cell held: 106 in the plane of a and b and 33.4 along c, with a mean of 81.5. Of the 50.2 that the ions add to the mean, 47.2 comes from the vibration at 84 cm⁻¹ (kinetic energy 56% Se, 22% Sb and 18% Bi). The lowest vibration that adds 0.1 or more is at 72 cm⁻¹ (34% Te, 27% Bi, 22% Sb and 16% Se), and adds 0.38. The polar vibrations' mean frequency, weighted by what each adds and taken over inverse squares, is 85 cm⁻¹.", "Optical vibrations at Γ, without the longitudinal shift, in cm⁻¹: 45* (×2), 72*, 84* (×2), 123* (×2), 133* (×2), 138*, 159*, 183*. Those marked * are infrared-active. The lowest one's kinetic energy is 41% Bi, 29% Sb and 24% Te, and the highest one's 51% Sb, 33% Te and 12% Se. With the field that a long polar wave brings, the highest frequency in any direction is 184 cm⁻¹, and that vibration's kinetic energy is 57% Sb, 32% Te and 11% Se."], "on_the_method": {"caveats": ["In PBE+D3, whose gaps are usually too narrow, the least direct gap is only 0.34 eV, and spin–orbit coupling is left out, so the index and the figures that follow from it may be far off."]}}, "run_times": {"this_calculation": ["Our DFT code, PBE+D3 DFPT Γ-point phonons, permittivity and Born charges with their ground state (5 atoms, 338 k-points, 7,840-point k-mesh for the field's response in a reduced basis): 12 min on 32 vCPUs (AMD EPYC).", "Our DFT code, PBE+D3 DFPT permittivity and Born charges with their ground state (5 atoms, 1,058 k-points, 9,216-point k-mesh for the field's response in a reduced basis): 15 min on 32 vCPUs (AMD EPYC).", "Together these used 14 vCPU-hours."]}}